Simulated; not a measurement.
{"property": "capture of carriers at a defect's level", "host": "α-Al₂O₃", "formula": "Al2O3", "space_group": "R-3c", "defect": "C on a site of Al next to a vacancy of O", "symbol": "C_Al–v_O", "level": "(+1/0)", "method": "Every value is calculated by DFT, and not measured, in our plane-wave PAW DFT code. Each is under its method's name: the screened hybrid HSE06; DD-r²SCAN, which is r²SCAN with a share of 1/ε∞ = 0.322 of unscreened exact exchange; the middle-range hybrid HISS; or plain r²SCAN, whose gap is too narrow. The cell has 190 sites, on r²SCAN's lattice, with one mean-value k-point and smooth cutoffs centred on 510 eV (HSE06 and HISS) and 540 eV (DD-r²SCAN and r²SCAN). Each charge's start came from a search of many sites, shapes and spins in r²SCAN and HSE06, on an earlier build. HSE06 relaxed those starts. To find two states that a downhill path joins, one charge's structure is then given the other charge and relaxed. Each method relaxed both states at those spins, and followed each along the line through the minima, with closed shells kept unpolarised. Lower electronic states were searched for at both minima's structures, and not at the other points. The points take a looser SCF tolerance than the default, which moved a test's energy by under 0.2 meV. Where the carrier leaves its orbital on the defect, the difference of the two curves is extended as a straight line. Levels have Kumagai and Oba's correction (Phys. Rev. B 89, 195205), and count from that method's own band edges. The ions beyond the cell are added, as a second vibration that a point charge displaces, to the relaxation energies, Huang–Rhys factors, light, barriers and cross-sections. Cross-sections follow Alkauskas, Yan and Van de Walle (Phys. Rev. B 90, 075202), on each method's anharmonic curves. All take HSE06's electron–phonon coupling with the bands within 26 meV of the edge, uncorrected for the cell's charge, and a point charge's Sommerfeld factor at HSE06's harmonic mean mass. That analysis is by our own code. There is no spin–orbit coupling, dispersion term, vibrational entropy or narrowing of the gap by vibrations.", "lab_check": {"result": "This kind missed most of the marks that were set before it was compared with measurements. Only its levels passed. The figures are HSE06's, mostly for Si, Ge and GaN, and no gate oxide or silicon nitride was checked.", "levels": "Passed in HSE06 and DD-r²SCAN, and missed in the other two. 55 of 57 were found, and missed by 0.13 eV on average (10% of the gap), and by up to 0.67. DD-r²SCAN's missed by 0.13, HISS's by 0.18 and r²SCAN's by 0.28. Differences within a host missed by 0.14 eV, which is 90% of their mean size, though those over 0.2 eV had the right sign in 93% of pairs. The only three in oxides (Ga₂O₃ and ZnO) were all about 0.4 eV too shallow (34 to 71% of their depth). HSE06's gaps of GaN and AlN are 8% too narrow, and the other hybrids' 5 to 16% too wide. Oxides' gaps may be further off.", "relaxation_energies": "Missed. 20 were too large by 0.17 eV on average (53% of the measured mean), as an offset and not a factor, and the other hybrids' were larger still. In GaN about 0.07 eV of that comes from how the measured ones are defined. Changes within a host were good to 28%, and those over 0.1 eV had the right sign in 96% of pairs. Ten phonon energies were 37% too low, largely as they leave out the ions beyond the cell.", "light": "Missed. All 16 energies were too low, by 0.45 eV on average (17%; DD-r²SCAN's missed by 12% and HISS's by 11%) and by up to 1.3 in ZnO, though changes over 0.2 eV within a host all had the right sign. Ten widths in GaN were within 11% on average, but their order was unreliable.", "cross_sections": "Missed badly. 30 of 44 got a value. The 16 that release under three times their relaxation energy were off by a median factor of 10, and by up to 10⁵. The other 14 were off by a median factor of about 6,000, and by up to 10¹⁰ or more, nearly all too low, as were all 7 at attractive centres.", "barriers": "Missed. The cross-sections' own had a value for only 11, which missed by 0.02 eV on average, or as much as their size. Of the 16 classical barriers on the curves, 8 were under 0.1 eV, and the rest were 0.12 to 2.3 eV. So a high barrier or a small cross-section here doesn't show that the real capture is slow."}, "known_error": "A random sample, of 69 levels of 25 defects, was repeated in HSE06 in a cell about twice as large, at one k-point. In gaps over 2 eV the levels moved by 0.3% of the gap on average, the relaxation energies by 1.5% of their mean and the barriers by 5% of theirs. In narrower gaps those were 1.3%, 7% and 27%, the last mostly in a few cases. Cross-sections typically moved under twofold, but at worst by over 10⁵ (in Ge). By the later, fuller set of those repeats, about one in nine distances between the minima, and one in seven Huang–Rhys factors, moved by 10% or more. Searching 26 crossings in all coordinates changed their barriers by about 20% of their mean, and lowered 5 by over 0.1 eV. In a small cell, VASP's HSE06 repeated 172 sums of the two relaxation energies to 0.3% of their mean in the wider gaps, and to 0.5% in the narrower. In one more it ended in another electronic state, and was 55% higher. A barrier that rests on an extended curve is rough. Searching 61 defects again, with three times the random moves, found a lower state at 7 of their 183 stable charges (4%).", "definitions": "Q is the mass-weighted distance along the straight line from the higher charge's minimum (x = 0) to the lower's (x = 1). A charge's relaxation energy is its energy at the other's structure above its own minimum. Its phonon energy is from the cell's curvature along Q about that minimum, and its Huang–Rhys factor counts the phonons in its relaxation. A barrier on the curves is the least classical energy at which the two states meet, with the carrier at its band's edge. Tunnelling or a crossing off the line can make a real activation energy far lower, and a repulsive centre's field adds to it. Marcus's is (released − λ)²/4λ, for the mean relaxation energy λ, where the two are within twofold. A capture is inverted if it releases more than the final charge's relaxation energy. Light's energies are vertical ones, between the level and that band's edge. They're given where they lie in the gap and both charges keep the carrier on the defect, and don't show that it glows. A width is at half height, for a Gaussian. It takes one vibration along the line for all those in the cell, and so is narrower than they would give wherever soft and stiff ones both take part. A cross-section is for direct capture by many phonons alone, into one final structure, and is the coefficient over √(3kT/m), with the density-of-states mass. It leaves out capture through excited or hydrogen-like states, other vibrations, Auger capture and light, so a real one can be far larger. The carrier is taken to be in its band, though many oxides trap holes by themselves. A host's atom between the sites, with an empty site beside it, has sometimes just swung aside by about 1 Å, with its bonds whole. A small v is a vacancy.", "notes_with_values_in_HSE06_unless_they_name_another_method": ["Some of these results are doubtful; see the notes after them."], "band_gap_eV": {"HSE06": 8.11, "DD-r²SCAN": 10.15, "HISS": 9.45, "r²SCAN": 7.15}, "level_above_valence_band_eV": {"HSE06": 3.98, "DD-r²SCAN": 4.92, "HISS": 4.57, "r²SCAN": 3.03}, "distance_between_the_minima_u½Å": {"HSE06": 1.61, "DD-r²SCAN": 1.66, "HISS": 1.64, "r²SCAN": 1.59}, "longest_move_of_an_atom_Å": {"HSE06": 0.17, "DD-r²SCAN": 0.17, "HISS": 0.17, "r²SCAN": 0.17}, "part_of_each_relaxation_energy_from_ions_beyond_the_cell_eV": 0.39, "states": [{"charge": 1, "net_spin_μB": 0, "structure_in_HSE06": "One C lies between the sites, with 2 O at 1.31 to 1.36 Å. A 6-fold site of Al is empty, 1.14 Å from the C. A 4-fold site of O is empty, 1.50 Å from the C. The two empty sites are 1.86 Å apart.", "relaxation_energy_eV": {"HSE06": 1.76, "DD-r²SCAN": 1.91, "HISS": 1.9, "r²SCAN": 1.64}, "phonon_energy_meV": {"HSE06": 70, "DD-r²SCAN": 72, "HISS": 72, "r²SCAN": 69}, "Huang_Rhys_factor": {"HSE06": 23.0, "DD-r²SCAN": 25.0, "HISS": 25.0, "r²SCAN": 22.0}}, {"charge": 0, "net_spin_μB": 1, "structure_in_HSE06": "A 4-fold site of O is empty, 1.34 Å from the C. The two empty sites are 1.86 Å apart.", "relaxation_energy_eV": {"HSE06": 1.78, "DD-r²SCAN": 1.88, "HISS": 1.88, "r²SCAN": 1.73}, "phonon_energy_meV": {"HSE06": 65, "DD-r²SCAN": 65, "HISS": 66, "r²SCAN": 64}, "Huang_Rhys_factor": {"HSE06": 25.0, "DD-r²SCAN": 26.0, "HISS": 26.0, "r²SCAN": 24.0}}], "electron_capture": {"reaction": "C_Al–v_O(+1) + e⁻ → C_Al–v_O(0)", "centre": "attractive", "energy_released_eV": {"HSE06": 4.14, "DD-r²SCAN": 5.23, "HISS": 4.88, "r²SCAN": 4.12}, "Marcus's_barrier_eV": {"HSE06": 0.79, "DD-r²SCAN": 1.46, "HISS": 1.18, "r²SCAN": 0.88}, "emitted_light_eV": {"HSE06": 2.36, "DD-r²SCAN": 3.34, "HISS": 3.0, "r²SCAN": 2.38}, "its_width_at_0_K_eV": {"HSE06": 0.86, "DD-r²SCAN": 0.89, "HISS": 0.89, "r²SCAN": 0.86}, "absorbed_light_that_frees_the_carrier_eV": {"HSE06": 5.9, "DD-r²SCAN": 7.13, "HISS": 6.78, "r²SCAN": 5.75}, "doubts_on_the_cross_section": "With the coupling at C_Al–v_O(+1) instead, HSE06 gives 4.4e-22 cm². An attractive centre often captures much faster through its hydrogen-like states.", "direct_multiphonon_cross_section_at_300_K_cm²": {"HSE06": 3.3e-20, "DD-r²SCAN": "under 1e-24", "HISS": 5.3e-23, "r²SCAN": 2.5e-20}, "in_HSE06": {"coupling_eV_per_u½Å": 0.034, "coupling_taken_at": "C_Al–v_O(0)", "Sommerfeld_factor_at_300_K": 10.0, "coefficient_at_300_K_cm³_per_s": 6.2e-13, "cross_section_cm²": {"150 K": 3.1e-20, "450 K": 8.2e-20}, "its_activation_energy_near_300_K_eV": 0.03}}, "hole_capture": {"reaction": "C_Al–v_O(0) + h⁺ → C_Al–v_O(+1)", "centre": "neutral", "energy_released_eV": {"HSE06": 3.98, "DD-r²SCAN": 4.92, "HISS": 4.57, "r²SCAN": 3.03}, "Marcus's_barrier_eV": {"HSE06": 0.69, "DD-r²SCAN": 1.21, "HISS": 0.95, "r²SCAN": 0.27}, "emitted_light_eV": {"HSE06": 2.22, "DD-r²SCAN": 3.02, "HISS": 2.67, "r²SCAN": 1.4}, "its_width_at_0_K_eV": {"HSE06": 0.82, "DD-r²SCAN": 0.87, "HISS": 0.88, "r²SCAN": 0.77}, "absorbed_light_that_frees_the_carrier_eV": {"HSE06": 5.75, "DD-r²SCAN": 6.81, "HISS": 6.45, "r²SCAN": 4.77}, "direct_multiphonon_cross_section_at_300_K_cm²": {"HSE06": 4.8e-21, "DD-r²SCAN": 1.4e-24, "HISS": 1.6e-22, "r²SCAN": 6.1e-18}, "its_range_among_the_hybrids_in_decades": 3.5, "in_HSE06": {"coupling_eV_per_u½Å": 0.027, "coupling_taken_at": "C_Al–v_O(+1)", "Sommerfeld_factor_at_300_K": 1.0, "coefficient_at_300_K_cm³_per_s": 3.8e-14, "cross_section_cm²": {"150 K": 2.9e-21, "450 K": 1.6e-20}, "its_activation_energy_near_300_K_eV": 0.05}}, "agreement_between_methods": {"the_level_lies": {"in the gap's lower half": "HSE06, DD-r²SCAN, HISS and r²SCAN"}, "the_lower_barrier_on_the_curves_is": {"neither, within 0.05 eV or both too high": "HSE06", "the hole's": "DD-r²SCAN, HISS and r²SCAN"}, "the_electron's_capture_is": {"inverted": "HSE06, DD-r²SCAN, HISS and r²SCAN"}, "the_hole's_capture_is": {"inverted": "HSE06, DD-r²SCAN, HISS and r²SCAN"}, "range_of_λ_among_the_hybrids_as_percent_of_its_mean": 7}, "atoms_in_HSE06": {"orbital_that_takes_the_carrier": "By Löwdin's projections at x = 0.5 and one k-point, which can make like atoms differ, it has 65% on C1 (mostly p), 8% on O1 (mostly p) and 7% on O2 (mostly p), and 0% on the half of the atoms that is furthest from the defect.", "bonds_and_near_distances_that_change_most_Å_from_+1_to_0": ["Al6–O1 2.334 → 2.135", "Al3–C1 3.552 → 3.378", "Al1–C1 2.386 → 2.230", "Al5–O1 2.165 → 2.010", "O1–C1 1.308 → 1.459", "Al2–C1 2.970 → 2.839", "O2–C1 1.355 → 1.469", "O8–Al6 1.872 → 1.970", "Al2–Al1 3.807 → 3.718"], "shortest_distances_between_a_vacancy's_neighbours_Å": ["Al–C 2.39 → 2.23 (3.22 in the perfect crystal)", "Al–Al 2.88 → 2.86 (2.65 in the perfect crystal)", "Al–C 2.97 → 2.84 (2.79 in the perfect crystal)", "Al–Al 3.03 → 3.01 (2.79 in the perfect crystal)", "Al–C 3.55 → 3.38 (3.50 in the perfect crystal)", "Al–Al 3.81 → 3.72 (3.50 in the perfect crystal)"], "columns": "atom | place at x = 0, in Å from the defect's middle | move to x = 1, in Å | moments at x = 0 and 1, in μB | Bader charges likewise", "nearest_atoms": ["O1 | 1.57 0.46 0.34 | 0.07 -0.01 0.11 | 0.00 0.07 | -1.44 -1.44", "O3 | -0.58 2.41 0.52 | -0.01 0.02 0.01 | 0.00 0.01 | -1.69 -1.70", "Al1 | 0.27 -2.04 1.41 | 0.02 0.07 -0.09 | 0.00 0.05 | 2.56 2.54", "O4 | 0.93 2.10 -1.82 | 0.00 0.01 0.01 | 0.00 0.00 | -1.70 -1.70", "Al2 | -2.26 -0.48 -0.98 | 0.02 0.01 0.02 | 0.00 0.01 | 2.58 2.58", "O5 | -1.36 0.80 -1.81 | -0.03 0.01 -0.02 | 0.00 0.02 | -1.70 -1.70", "Al3 | -2.33 -0.55 1.90 | 0.01 0.00 0.00 | 0.00 0.00 | 2.57 2.57", "O6 | 1.91 -1.92 0.55 | 0.07 -0.04 0.01 | 0.00 0.04 | -1.68 -1.71", "Al4 | 2.75 -0.63 -0.86 | -0.09 0.00 0.04 | 0.00 0.01 | 2.58 2.58", "Al5 | 2.60 -0.65 1.89 | -0.01 0.01 -0.04 | 0.00 0.01 | 2.58 2.58", "Al6 | 2.56 2.29 1.41 | -0.06 -0.10 -0.07 | 0.00 0.01 | 2.59 2.59", "O8 | 3.30 3.45 2.67 | -0.02 -0.02 -0.02 | 0.00 0.00 | -1.73 -1.73"]}, "curves_in_HSE06": {"columns": "x | Q in u½Å | the cell's energy in eV above its own minimum, of C_Al–v_O(+1) | of C_Al–v_O(0). Brackets mark a point that the curve leaves out, as one charge's electrons are changing their state there or before it, and a dash one that wasn't obtained.", "points": ["-1.23 | -1.99 | 2.606 | –", "-0.92 | -1.48 | 1.409 | (5.263)", "-0.61 | -0.99 | 0.610 | 3.696", "-0.31 | -0.50 | 0.151 | 2.401", "0.00 | 0.00 | 0.000 | 1.381", "0.25 | 0.40 | 0.094 | 0.766", "0.50 | 0.81 | 0.363 | 0.336", "0.75 | 1.21 | 0.793 | 0.083", "1.00 | 1.61 | 1.364 | 0.000", "1.32 | 2.13 | 2.283 | 0.136", "1.68 | 2.71 | 3.502 | 0.595", "2.05 | 3.31 | 4.933 | 1.396", "2.44 | 3.94 | 6.616 | 2.597"]}, "host_crystal": {"primitive_cell_Å": ["-4.7596 0.0000 0.0000", "2.3798 -4.1219 0.0000", "-2.3798 1.3740 4.3321"], "supercell_matrix": [[-2, -3, -1], [0, 2, -1], [3, 0, -1]], "nearest_image_Å": 12.7, "means_over_directions_in_r²SCAN": {"optical_permittivity": 3.1, "static_permittivity": 10.1, "mean_longitudinal_optical_phonon_meV": 108}, "masses_of_one_band_and_valley_in_HSE06": {"electron": {"density_of_states": 0.38, "harmonic_mean": 0.38}, "hole": {"density_of_states": 2.1, "harmonic_mean": 0.9}}}, "notes_on_the_results": {"notes_with_values_in_HSE06_unless_they_name_another_method": ["This C_Al–v_O(+1) lies 0.71 eV above the lowest that was found at that charge, and so is metastable. The level between the two charges' lowest states is at 4.69 eV from the valence band's edge.", "In C_Al–v_O(+1), C has left its site.", "In C_Al–v_O(0), C has left its site.", "C_Al–v_O(0) is never the lowest charge (a negative U), by at least 0.12 eV: +1 and -1 are equal at 4.57 eV from the valence band's edge."]}, "run_times": ["HSE06 relaxation and search for lower electronic states in our DFT code, 4 runs (189 atoms): 19 to 30 s each on one H100.", "HSE06 in our DFT code: both charges' relaxations, the points of both curves, and the searches for lower electronic states (189 atoms): 135 s on one H100.", "HSE06 relaxation of the perfect supercell, and band edges in the primitive cell, in our DFT code (190 atoms): 22 s on one H200.", "HSE06 electron–phonon couplings with the band edges in our DFT code (189 atoms): 99 s on one H100.", "DD-r²SCAN in our DFT code: both charges' relaxations, the points of both curves, and the searches for lower electronic states (189 atoms): 178 s on one H100.", "DD-r²SCAN relaxation of the perfect supercell, and band edges in the primitive cell, in our DFT code (190 atoms): 14 s on one H200.", "HISS in our DFT code: both charges' relaxations, the points of both curves, and the searches for lower electronic states (189 atoms): 185 s on one H100.", "HISS relaxation of the perfect supercell, and band edges in the primitive cell, in our DFT code (190 atoms): 28 s on one H200.", "r²SCAN in our DFT code: both charges' relaxations, the points of both curves, and the searches for lower electronic states (189 atoms): 721 s on 32 vCPUs (AMD EPYC 9755).", "r²SCAN relaxation of the perfect supercell, and band edges in the primitive cell, in our DFT code (190 atoms): 12 s on 32 vCPUs (AMD EPYC)."]}